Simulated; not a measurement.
{"formula": "ScTiPd4Al2", "space_group": "P4/mmm", "property": "relaxed structure and formation energy", "method": {"name": "r²SCAN", "program": "dft", "known_error": "On alloys and other crystals with few anions or none in our tests, it missed measured formation enthalpies by 0.05 eV per atom and volumes by 1.5% on average. Its competing phases and elements may have used any of our builds. Put on one zero, their energies agreed within 0.13 meV per atom in nine of ten, but about one magnetic run in fifty ended in another state."}, "notes": ["A learned potential took the relaxation's first steps, and DFT finished it. No distortion of lower symmetry was looked for, except any that an order of spins or orbitals brings, so the crystal may be unstable against one.", "The hull is built from a list of measured and predicted phases of these elements, in the same method. Most of those were relaxed by a learned potential and then loosely by DFT, which in a few left the potential's cell as it was.", "In our tests the cohesive energies of 22 transition metals missed by 0.4 eV per atom on average, and a compound carries its elements' errors in proportion.", "The states at the Fermi level are averaged over about 0.1 eV.", "A label such as Al1 counts that element's sites, in the structure's order.", "Our list of phases has no other structure of this formula, so none was compared."], "values": {"formation_energy_eV_per_atom": -0.878, "energy_above_hull_meV_per_atom": 0, "cohesive_energy_eV_per_atom": 4.92, "band_gap_eV": 0.0, "states_at_fermi_level_per_eV_per_atom": 0.53, "unenhanced_sommerfeld_coefficient_mJ_per_K2_per_mol_of_atoms": 1.25, "density_g_per_cm3": 7.69, "volume_Å3_per_atom": 15.46, "magnetic_order": "none", "dimensions_of_bonding": 3, "is_polar": false, "nearest_neighbours_Å": {"Pd–Al": 2.67, "Ti–Pd": 2.67, "Sc–Pd": 2.76}, "neighbours": {"Sc": "8 Pd at 2.76 Å and 6 Al at 3.14 Å", "Ti": "8 Pd at 2.67 Å and 6 Al at 3.14 Å", "Pd": "2 Ti at 2.67 Å, 4 Al (2 at 2.67 and 2 at 2.76 Å), 2 Sc at 2.76 Å and 5 Pd (1 at 2.98 and 4 at 3.14 Å)", "Al1": "8 Pd at 2.67 Å, 4 Ti at 3.14 Å and 2 Sc at 3.14 Å", "Al2": "8 Pd at 2.76 Å, 4 Sc at 3.14 Å and 2 Ti at 3.14 Å"}, "lowest_mixture_of_other_formulas": [{"formula": "ScPd2Al", "space_group": "Fm-3m", "share_of_atoms": 0.5, "formation_energy_eV_per_atom": -0.965, "structure_is_from": "the Materials Project"}, {"formula": "Pd2TiAl", "space_group": "Fm-3m", "share_of_atoms": 0.5, "formation_energy_eV_per_atom": -0.774, "structure_is_from": "the Materials Project"}], "energy_above_that_mixture_meV_per_atom": -9}, "structure": {"cell": {"a": 4.437, "c": 6.282}, "sites": [["Sc", "1a", 0, 0, 0], ["Ti", "1d", 0.5, 0.5, 0.5], ["Pd", "4i", 0, 0.5, 0.2626], ["Al", "1b", 0, 0, 0.5], ["Al", "1c", 0.5, 0.5, 0]], "relaxed_in": "r²SCAN", "before_relaxation": {"source": "a guess, made by putting other elements into another crystal's structure, and relaxing or resizing it with learned potentials", "space_group": "P4/mmm", "cell": {"a": 4.43, "c": 6.305}, "sites": [["Sc", "1a", 0, 0, 0], ["Ti", "1d", 0.5, 0.5, 0.5], ["Pd", "4i", 0, 0.5, 0.2618], ["Al", "1b", 0, 0, 0.5], ["Al", "1c", 0.5, 0.5, 0]]}}, "notes_on_the_results": {"notes": ["The formation energy is relative to hcp Sc (ferromagnetic in r²SCAN, unlike the real metal; the moments lower that metal by about 40 meV per Sc atom), ω-Ti (lower in r²SCAN than its usual form), fcc Pd (ferromagnetic in r²SCAN, unlike the real metal; the moments lower that metal by about 10 meV per Pd atom) and fcc Al.", "The relaxed crystal is itself among the listed phases, one built by analogy with a form of ScTiNi₄Al₂.", "No lower state came from starting with parallel or opposed spins."]}, "run_times": {"relaxation_and_ground_state": ["The learned potential PET-MAD, first guess at the structure, which DFT may not use (8 atoms): 10 s on 4 vCPUs (AMD EPYC).", "r²SCAN single point, 9 runs: from 6 s (8 atoms, 256 k-points, light settings) to 21 s (16 atoms, 128 k-points, spin-polarised, light settings) on 4 vCPUs (AMD EPYC), summing to 2.1 min.", "r²SCAN single point (16 atoms, 128 k-points, spin-polarised, light settings): 14 s on 16 vCPUs (AMD EPYC).", "r²SCAN relaxation (8 atoms, 294 k-points, 5 steps): 14 s on 4 vCPUs (AMD EPYC).", "r²SCAN relaxation (8 atoms, 720 k-points, 5 steps): 9 s on 16 vCPUs (AMD EPYC).", "r²SCAN single point with band energies (8 atoms, 392 k-points, bands at 186 k-points): 19 s on 4 vCPUs (AMD EPYC).", "Together these used 18 vCPU-minutes."]}}